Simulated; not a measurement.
{"formula": "C6H4Cl5NSTe2", "space_group": "P-1", "property": "electric field gradients and quadrupole couplings", "method": {"name": "r²SCAN+rVV10", "program": "dft", "known_error": "In our tests on 74 crystals, 83 quadrupole couplings of various elements lay typically 10% from the measured ones, and within 25% four times in five, though small ones can be far off."}, "notes": ["The gradients are for atoms at rest. Vzz is the tensor's principal value of largest size. A coupling is the size of eQVzz/h, for the isotope's tabulated quadrupole moment Q (Stone, IAEA, INDC(NDS)-0833, 2021). A site's number counts its element's sites in the structure's order.", "Spin–orbit coupling is left out, which can move the gradients at and beside Te. In our tests it moved some heavy elements' by next to nothing, and Bi's in Bi₂Se₃ by over half.", "Our tests had no ²H, and no ¹⁴N in a molecule. Where water or a CH₃, NH₃ or NH₄ group turns, a measured coupling is an average, and can be far smaller."], "caution": "Some of these results are doubtful; see the notes after them.", "structure": {"cell": {"a": 7.986, "b": 8.369, "c": 10.934, "alpha": 82.21, "beta": 71.52, "gamma": 74.52}, "sites": [["C", "2i", 0.0923, 0.3457, 0.1966], ["C", "2i", 0.1372, 0.4663, 0.2528], ["C", "2i", 0.1442, 0.3391, 0.0655], ["C", "2i", 0.2416, 0.5766, 0.1688], ["C", "2i", 0.2398, 0.4525, 0.9843], ["C", "2i", 0.2875, 0.5699, 0.0343], ["H", "2i", 0.0171, 0.2604, 0.2589], ["H", "2i", 0.1105, 0.2472, 0.0224], ["H", "2i", 0.275, 0.4473, 0.8806], ["H", "2i", 0.3597, 0.6567, 0.9712], ["N", "2i", 0.0788, 0.4812, 0.3795], ["Te", "2i", 0.1405, 0.6469, 0.4579], ["Te", "2i", 0.3677, 0.9828, 0.6857], ["S", "2i", 0.3032, 0.7141, 0.2368], ["Cl", "2i", 0.0616, 1.0019, 0.8156], ["Cl", "2i", 0.2583, 0.0155, 0.4566], ["Cl", "2i", 0.3053, 0.294, 0.6775], ["Cl", "2i", 0.4126, 0.6738, 0.6834], ["Cl", "2i", 0.4632, 0.9521, 0.8752]], "relaxed_in": "r²SCAN+rVV10", "starting_structure": "a measured one from the Crystallography Open Database"}, "values": {"sites": {"C1": {"Vzz_1e21_V_per_m2": 2.58, "asymmetry": 0.57}, "C2": {"Vzz_1e21_V_per_m2": 2.37, "asymmetry": 0.9}, "C3": {"Vzz_1e21_V_per_m2": 3.49, "asymmetry": 0.13}, "C4": {"Vzz_1e21_V_per_m2": -2.57, "asymmetry": 0.54}, "C5": {"Vzz_1e21_V_per_m2": 3.92, "asymmetry": 0.15}, "C6": {"Vzz_1e21_V_per_m2": 2.67, "asymmetry": 0.49}, "H1": {"Vzz_1e21_V_per_m2": 2.88, "asymmetry": 0.08, "isotope": "2H", "quadrupole_coupling_size_MHz": 0.199, "highest_NQR_line_MHz": 0.153}, "H2": {"Vzz_1e21_V_per_m2": 2.84, "asymmetry": 0.05, "isotope": "2H", "quadrupole_coupling_size_MHz": 0.196, "highest_NQR_line_MHz": 0.149}, "H3": {"Vzz_1e21_V_per_m2": 2.79, "asymmetry": 0.04, "isotope": "2H", "quadrupole_coupling_size_MHz": 0.193, "highest_NQR_line_MHz": 0.146}, "H4": {"Vzz_1e21_V_per_m2": 2.81, "asymmetry": 0.07, "isotope": "2H", "quadrupole_coupling_size_MHz": 0.194, "highest_NQR_line_MHz": 0.149}, "N": {"Vzz_1e21_V_per_m2": -4.36, "asymmetry": 0.14, "isotope": "14N", "quadrupole_coupling_size_MHz": 2.15, "highest_NQR_line_MHz": 1.69}, "Te1": {"Vzz_1e21_V_per_m2": 58.9, "asymmetry": 0.87}, "Te2": {"Vzz_1e21_V_per_m2": 11.0, "asymmetry": 0.8}, "S": {"Vzz_1e21_V_per_m2": 9.73, "asymmetry": 0.33, "isotope": "33S", "quadrupole_coupling_size_MHz": 16.3, "highest_NQR_line_MHz": 8.31}, "Cl1": {"Vzz_1e21_V_per_m2": 26.0, "asymmetry": 0.06, "Vzz_axis": "towards a neighbouring Te", "isotope": "35Cl", "quadrupole_coupling_size_MHz": 51.3, "highest_NQR_line_MHz": 25.6}, "Cl2": {"Vzz_1e21_V_per_m2": -7.15, "asymmetry": 0.13, "Vzz_axis": "at 87° to its shortest bond (to Te)", "isotope": "35Cl", "quadrupole_coupling_size_MHz": 14.1, "highest_NQR_line_MHz": 7.08}, "Cl3": {"Vzz_1e21_V_per_m2": 17.6, "asymmetry": 0.08, "Vzz_axis": "towards a neighbouring Te", "isotope": "35Cl", "quadrupole_coupling_size_MHz": 34.8, "highest_NQR_line_MHz": 17.4}, "Cl4": {"Vzz_1e21_V_per_m2": 16.8, "asymmetry": 0.11, "Vzz_axis": "towards a neighbouring Te", "isotope": "35Cl", "quadrupole_coupling_size_MHz": 33.2, "highest_NQR_line_MHz": 16.6}, "Cl5": {"Vzz_1e21_V_per_m2": 25.3, "asymmetry": 0.01, "Vzz_axis": "towards a neighbouring Te", "isotope": "35Cl", "quadrupole_coupling_size_MHz": 50.0, "highest_NQR_line_MHz": 25.0}}}, "ground_state": {"method": "r²SCAN+rVV10", "program": "dft", "energy_above_hull_meV_per_atom": 222, "magnetic_order": "none"}, "notes_on_the_results": {"notes": ["By Löwdin's projections, Cl1's p orbital along the axis of Vzz holds 1.48 electrons, and the two across it 1.94 each on average; Cl3's p orbital along the axis of Vzz holds 1.60 electrons, and the two across it 1.94 each on average; Cl5's p orbital along the axis of Vzz holds 1.48 electrons, and the two across it 1.94 each on average. These counts move charge from anions to cations, so they compare only between sites with like neighbours, and to about 0.03 electron. In our tests such counts followed large changes of a gradient, but not always those of about 10%.", "Where the asymmetry is near 1, Vzz's sign and axis say little.", "The remaining notes are on the crystal's structure and ground state.", "In our tests on crystals of molecules, so narrow a gap in r²SCAN+rVV10 was typically 25 to 40% narrower than HSE06's, which may itself be too narrow."]}, "run_times": {"this_property": ["r²SCAN+rVV10 single point with electric field gradients (38 atoms, 75 k-points): 38 s on 16 vCPUs (Intel Xeon).", "r²SCAN+rVV10 single point (38 atoms, 75 k-points): 29 s on 16 vCPUs (AMD EPYC).", "Together these used 18 vCPU-minutes."]}}